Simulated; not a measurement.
{"material": "Ga(010) on N-ended TaN(11−21) (ε-TaN structure)", "family": "metal films on conducting carbides and nitrides", "design": {"metal": "Ga(010)", "substrate": "epsilon-TaN(11-21):N"}, "interface": "Ga(010) on N-ended TaN(11−21) (ε-TaN structure)", "metal_structure": "α-gallium", "model": "A clean film on a clean face, at 0 K. It is strained to a common cell with at least six of its atoms to a layer, and never to a smaller one or a multiple of that, even where the two lattices match, so it usually meets the face at many different sites. The work of adhesion is the work to part them, or twice the metal's surface energy if that is less. The contact angle follows from it by the Young–Dupré equation.", "method": "r²SCAN+rVV10 with PAW at 450 eV, in the DFT code. The learned potential PET-MAD searched for the face's reconstruction and the film's placing, and DFT relaxed the lowest that it found, with the ceramic's lower half held and the film's outer layers rigid. There is no dipole correction. Each material's crystal and surface energy, and an insulator's band edges, were calculated once beforehand, and aren't among this design's timed runs.", "check_against_measurements": {"summary": "The work of adhesion was compared with published wetting, mostly read at second hand (Samsonov 1980, Xiao 1996, Nicholas 1998, Frage 2002, and others). Nearly all is of liquid drops, whose works were divided by 0.78, the median ratio of the liquids' measured tensions to the calculated surface energies. Only six pairs on these crystals were scored, too few for a verdict. Changes between Ag, Cu, Co and Ni on TiN were 0.89 J/m² off, against 1.68 for predicting none. The one change of substrate was 2.7 J/m² off, against a single doubtful angle for Co on ZrN, so the least change is supported only for a change of metal. On TiN and TiC, Ag, Cu, Co and Sn came out 0.5 to 1.2 J/m² too high. Pairs that reacted in the laboratory or were disputed were left out, though some are allowed here, such as Co on TiC. The angle was not scored, and the height is unchecked. Those six are all on the rock salt structure. Two that were found later, Cu on Mo₂C and Ag on Ti₂SnC, were missed by 0.1 and 0.2 J/m². The second was calculated to wet fully, so its value is just twice silver's surface energy. The other structures are unchecked, as are films of Sb, Bi and compounds.", "properties": {"work of adhesion": {"bar": "missed, with an error in a change of 1.30 J/m² where at most 0.45 was allowed, on 4 independent changes where 8 were needed", "least_change_taken_as_resolved": "1.5 J/m²"}}}, "warnings": ["This face's ending names its highest atoms, or an ionic crystal's highest cation, which needn't make up its whole outer plane."], "caution": "Some of these results are doubtful; see the notes after them.", "work_of_adhesion_J_per_m2": 1.92, "work_to_part_J_per_m2": 1.92, "work_to_part_before_sides_relax_J_per_m2": 2.62, "work_to_part_by_PET_MAD_J_per_m2": 1.61, "given_back_as_sides_relax_J_per_m2": {"film": 0.32, "ceramic": 0.38}, "contact_angle_degrees": 63, "metal_surface_energy_J_per_m2": 1.32, "ceramic_surface_energy_mean_of_both_faces_J_per_m2": 3.29, "first_layer_above_highest_ceramic_atom_angstrom": 1.33, "first_layer_to_nearest_ceramic_atom": {"Ga–Ta": {"least_angstrom": 2.65, "mean_angstrom": 2.87, "film_atoms": 14, "film_atoms_near_the_least": 11, "near_means_within_angstrom": 0.35}, "Ga–N": {"least_angstrom": 1.94, "mean_angstrom": 2.48, "film_atoms": 14, "film_atoms_near_the_least": 8, "near_means_within_angstrom": 0.35}}, "in_the_top_angstrom_of_a_cell_of_the_bare_face": "2 N and 1 Ta", "area_angstrom2": 140.0, "film_principal_strains": [0.0631, -0.0608], "angle_as_laid_between_film_shortest_in_plane_bond_and_face_shortest_repeat_degrees": 13.1, "k_mesh": [4, 1, 1], "crystals": ["TaN is indexed in P-62m, with a = 5.189 Å, c = 2.904 Å, as DFT relaxed it. It started from the Crystallography Open Database's entry 2106407, which PET-MAD relaxed first.", "Ga is indexed in Cmce, with a = 4.461 Å, b = 7.564 Å, c = 4.491 Å, as DFT relaxed it."], "structure_relaxed_by_PET_MAD": {"cell_angstrom": [[5.946, 0.0, 0.0], [-2.564, 23.544, 0.0], [0.0, 0.0, 30.354]], "elements": ["Ta", "Ta", "Ta", "Ta", "N", "N", "N", "N", "N", "N", "N", "N", "N", "N", "N", "N", "Ta", "Ta", "Ta", "Ta", "Ta", "Ta", "Ta", "Ta", "Ta", "Ta", "Ta", "Ta", "N", "N", "N", "N", "N", "N", "N", "N", "N", "N", "N", "N", "Ta", "Ta", "Ta", "Ta", "Ta", "Ta", "Ta", "Ta", "Ta", "Ta", "Ta", "Ta", "N", "N", "N", "N", "N", "N", "N", "N", "N", "N", "N", "N", "Ta", "Ta", "Ta", "Ta", "Ta", "Ta", "Ta", "Ta", "Ta", "Ta", "Ta", "Ta", "N", "N", "N", "N", "N", "N", "N", "N", "N", "N", "N", "N", "Ta", "Ta", "Ta", "Ta", "Ta", "Ta", "Ta", "Ta", "Ta", "Ta", "Ta", "Ta", "N", "N", "N", "N", "N", "N", "N", "N", "N", "N", "N", "N", "Ta", "Ta", "Ta", "Ta", "Ta", "Ta", "Ta", "Ta", "Ga", "Ga", "Ga", "Ga", "Ga", "Ga", "Ga", "Ga", "Ga", "Ga", "Ga", "Ga", "Ga", "Ga", "Ga", "Ga", "Ga", "Ga", "Ga", "Ga", "Ga", "Ga", "Ga", "Ga", "Ga", "Ga", "Ga", "Ga", "Ga", "Ga", "Ga", "Ga", "Ga", "Ga", "Ga", "Ga", "Ga", "Ga", "Ga", "Ga", "Ga", "Ga", "Ga", "Ga", "Ga", "Ga", "Ga", "Ga", "Ga", "Ga", "Ga", "Ga", "Ga", "Ga", "Ga", "Ga", "Ga", "Ga", "Ga", "Ga", "Ga", "Ga", "Ga", "Ga", "Ga", "Ga", "Ga", "Ga", "Ga", "Ga", "Ga", "Ga", "Ga", "Ga", "Ga", "Ga", "Ga", "Ga", "Ga", "Ga", "Ga", "Ga", "Ga", "Ga"], "positions_angstrom": [[1.571, 19.127, 13.741], [4.989, 1.196, 14.412], [-0.203, 7.254, 13.818], [0.652, 13.286, 13.783], [-1.282, 21.965, 13.645], [1.972, 4.29, 13.697], [2.824, 10.079, 13.701], [3.798, 16.031, 13.653], [1.271, 21.027, 14.041], [4.507, 3.094, 14.017], [-0.47, 9.186, 14.221], [0.9, 15.1, 14.534], [1.209, 23.733, 13.239], [4.513, 5.786, 13.208], [-0.597, 11.768, 13.228], [0.311, 17.645, 13.262], [2.709, 22.057, 13.016], [0.042, 4.215, 13.099], [0.864, 10.198, 13.098], [1.79, 16.067, 13.09], [-1.737, 18.007, 13.081], [1.581, 0.409, 13.055], [2.474, 6.227, 13.028], [3.309, 12.05, 13.123], [-0.259, 20.947, 12.273], [3.056, 3.271, 12.351], [3.906, 9.119, 12.251], [-1.217, 15.036, 12.17], [2.514, 17.747, 11.756], [5.953, 0.065, 11.646], [0.776, 5.925, 11.74], [1.633, 11.817, 11.765], [1.477, 21.59, 11.331], [4.824, 3.835, 11.362], [-0.262, 9.775, 11.361], [0.582, 15.688, 11.367], [-1.157, 19.284, 11.441], [2.269, 1.644, 11.416], [3.07, 7.479, 11.373], [3.891, 13.348, 11.425], [2.713, 19.788, 11.146], [0.181, 2.106, 11.118], [0.989, 7.999, 11.144], [1.83, 13.886, 11.18], [0.434, 17.826, 11.144], [3.854, 0.183, 11.144], [4.674, 6.018, 11.133], [-0.434, 11.928, 11.141], [-1.688, 22.544, 10.178], [1.7, 4.893, 10.226], [2.545, 10.781, 10.229], [3.398, 16.666, 10.227], [1.075, 19.345, 9.768], [4.484, 1.687, 9.768], [-0.616, 7.573, 9.768], [0.229, 13.459, 9.768], [0.06, 23.211, 9.424], [3.47, 5.553, 9.424], [4.315, 11.439, 9.424], [-0.786, 17.325, 9.424], [3.339, 20.9, 9.424], [0.802, 3.241, 9.424], [1.648, 9.128, 9.424], [2.493, 15.014, 9.424], [-1.009, 19.463, 9.216], [2.4, 1.805, 9.216], [3.246, 7.691, 9.216], [4.092, 13.577, 9.216], [1.255, 21.425, 9.216], [4.664, 3.767, 9.216], [-0.436, 9.653, 9.216], [0.409, 15.539, 9.216], [1.958, 18.327, 8.24], [5.368, 0.669, 8.24], [0.267, 6.555, 8.24], [1.113, 12.441, 8.24], [-0.317, 20.955, 7.776], [3.093, 3.297, 7.776], [3.938, 9.183, 7.776], [-1.163, 15.069, 7.776], [3.746, 18.969, 7.514], [1.209, 1.311, 7.514], [2.055, 7.197, 7.514], [2.9, 13.083, 7.514], [1.914, 22.532, 7.514], [5.324, 4.874, 7.514], [0.223, 10.76, 7.514], [1.069, 16.646, 7.514], [3.528, 21.11, 7.27], [0.992, 3.452, 7.27], [1.837, 9.338, 7.27], [2.683, 15.224, 7.27], [-0.174, 23.051, 7.268], [3.236, 5.393, 7.268], [4.081, 11.279, 7.268], [-1.02, 17.165, 7.268], [0.608, 19.886, 6.273], [4.017, 2.227, 6.273], [4.863, 8.114, 6.273], [-0.238, 14.0, 6.273], [-1.806, 22.667, 5.946], [1.604, 5.009, 5.946], [2.45, 10.895, 5.946], [3.295, 16.781, 5.946], [2.367, 20.605, 5.5], [-0.17, 2.947, 5.5], [0.676, 8.833, 5.5], [1.521, 14.719, 5.5], [-0.358, 18.244, 5.503], [3.052, 0.586, 5.503], [3.898, 6.472, 5.503], [-1.203, 12.358, 5.503], [3.473, 18.795, 5.502], [0.936, 1.137, 5.502], [1.782, 7.023, 5.502], [2.627, 12.909, 5.502], [2.123, 22.779, 5.502], [-0.413, 5.121, 5.502], [0.432, 11.007, 5.502], [1.278, 16.893, 5.502], [1.616, 1.798, 15.377], [1.786, 22.156, 15.651], [2.653, 8.265, 14.731], [5.142, 6.378, 16.305], [0.525, 15.67, 16.362], [-1.711, 13.365, 15.513], [-2.126, 18.964, 15.605], [1.523, 5.464, 15.466], [3.755, 3.221, 15.895], [2.059, 11.99, 15.682], [4.939, 9.458, 16.058], [0.518, 19.276, 16.323], [-2.007, 16.001, 15.638], [-1.571, 22.693, 15.516], [-0.157, 1.558, 17.2], [0.047, 21.611, 17.313], [0.762, 7.997, 17.394], [3.17, 5.15, 17.384], [0.202, 13.151, 17.277], [4.004, 11.389, 17.392], [2.257, 17.452, 17.197], [0.037, 4.113, 17.263], [0.688, 24.241, 17.075], [1.06, 10.502, 17.401], [3.202, 7.883, 17.19], [-0.952, 17.551, 17.655], [2.624, 14.362, 17.364], [3.36, 20.85, 17.241], [0.394, 4.712, 19.647], [3.308, 1.348, 19.647], [0.51, 11.438, 19.647], [3.425, 8.075, 19.647], [0.627, 18.165, 19.647], [3.542, 14.802, 19.647], [3.659, 21.529, 19.647], [2.851, 4.14, 19.647], [3.202, 24.32, 19.647], [2.968, 10.867, 19.647], [-0.064, 7.503, 19.647], [3.085, 17.594, 19.647], [0.053, 14.23, 19.647], [0.17, 20.957, 19.647], [4.824, 3.03, 21.072], [-0.772, 23.211, 21.072], [4.941, 9.757, 21.072], [1.909, 6.393, 21.072], [-0.888, 16.484, 21.072], [2.026, 13.12, 21.072], [2.143, 19.847, 21.072], [1.335, 2.458, 21.072], [1.686, 22.639, 21.072], [1.452, 9.185, 21.072], [4.367, 5.822, 21.072], [1.569, 15.912, 21.072], [4.484, 12.548, 21.072], [-1.346, 19.275, 21.072], [1.851, 3.03, 23.429], [2.202, 23.211, 23.429], [1.968, 9.757, 23.429], [4.883, 6.393, 23.429], [2.085, 16.484, 23.429], [-0.947, 13.12, 23.429], [-0.83, 19.847, 23.429], [1.394, 5.822, 23.429], [4.309, 2.458, 23.429], [1.511, 12.548, 23.429], [4.426, 9.185, 23.429], [1.628, 19.275, 23.429], [-1.404, 15.912, 23.429], [-1.287, 22.639, 23.429], [0.335, 1.348, 24.854], [0.686, 21.529, 24.854], [0.452, 8.075, 24.854], [3.367, 4.712, 24.854], [0.569, 14.802, 24.854], [3.484, 11.439, 24.854], [3.6, 18.166, 24.854], [-0.122, 4.14, 24.854], [0.229, 24.32, 24.854], [-0.005, 10.867, 24.854], [2.91, 7.503, 24.854], [0.112, 17.594, 24.854], [3.027, 14.23, 24.854], [3.144, 20.957, 24.854]]}, "structure_relaxed_by_DFT": {"cell_angstrom": [[5.946, 0.0, 0.0], [-2.564, 23.544, 0.0], [0.0, 0.0, 30.354]], "elements": ["Ta", "Ta", "Ta", "Ta", "N", "N", "N", "N", "N", "N", "N", "N", "N", "N", "N", "N", "Ta", "Ta", "Ta", "Ta", "Ta", "Ta", "Ta", "Ta", "Ta", "Ta", "Ta", "Ta", "N", "N", "N", "N", "N", "N", "N", "N", "N", "N", "N", "N", "Ta", "Ta", "Ta", "Ta", "Ta", "Ta", "Ta", "Ta", "Ta", "Ta", "Ta", "Ta", "N", "N", "N", "N", "N", "N", "N", "N", "N", "N", "N", "N", "Ta", "Ta", "Ta", "Ta", "Ta", "Ta", "Ta", "Ta", "Ta", "Ta", "Ta", "Ta", "N", "N", "N", "N", "N", "N", "N", "N", "N", "N", "N", "N", "Ta", "Ta", "Ta", "Ta", "Ta", "Ta", "Ta", "Ta", "Ta", "Ta", "Ta", "Ta", "N", "N", "N", "N", "N", "N", "N", "N", "N", "N", "N", "N", "Ta", "Ta", "Ta", "Ta", "Ta", "Ta", "Ta", "Ta", "Ga", "Ga", "Ga", "Ga", "Ga", "Ga", "Ga", "Ga", "Ga", "Ga", "Ga", "Ga", "Ga", "Ga", "Ga", "Ga", "Ga", "Ga", "Ga", "Ga", "Ga", "Ga", "Ga", "Ga", "Ga", "Ga", "Ga", "Ga", "Ga", "Ga", "Ga", "Ga", "Ga", "Ga", "Ga", "Ga", "Ga", "Ga", "Ga", "Ga", "Ga", "Ga", "Ga", "Ga", "Ga", "Ga", "Ga", "Ga", "Ga", "Ga", "Ga", "Ga", "Ga", "Ga", "Ga", "Ga", "Ga", "Ga", "Ga", "Ga", "Ga", "Ga", "Ga", "Ga", "Ga", "Ga", "Ga", "Ga", "Ga", "Ga", "Ga", "Ga", "Ga", "Ga", "Ga", "Ga", "Ga", "Ga", "Ga", "Ga", "Ga", "Ga", "Ga", "Ga"], "positions_angstrom": [[1.541, 19.064, 13.763], [4.872, 1.227, 14.182], [-0.119, 7.236, 13.728], [0.615, 13.215, 13.714], [-1.313, 21.948, 13.624], [2.037, 4.266, 13.654], [2.871, 10.079, 13.661], [3.785, 16.064, 13.638], [1.26, 20.986, 14.059], [4.546, 3.202, 14.072], [-0.48, 9.169, 14.106], [0.668, 15.112, 14.338], [1.157, 23.523, 13.199], [4.545, 5.775, 13.192], [-0.598, 11.686, 13.222], [0.304, 17.608, 13.245], [2.677, 21.986, 12.996], [0.055, 4.208, 13.093], [0.897, 10.157, 13.048], [1.797, 16.044, 13.052], [-1.75, 18.024, 13.073], [1.595, 0.37, 13.033], [2.531, 6.176, 13.055], [3.33, 12.054, 13.144], [-0.254, 20.914, 12.291], [3.102, 3.209, 12.304], [3.934, 9.112, 12.221], [-1.17, 15.024, 12.209], [2.518, 17.744, 11.757], [5.948, 0.043, 11.653], [0.802, 5.965, 11.8], [1.644, 11.86, 11.81], [1.455, 21.565, 11.312], [4.842, 3.86, 11.347], [-0.252, 9.787, 11.323], [0.589, 15.688, 11.328], [-1.157, 19.265, 11.411], [2.251, 1.605, 11.385], [3.08, 7.471, 11.368], [3.912, 13.356, 11.406], [2.71, 19.772, 11.133], [0.161, 2.092, 11.13], [1.0, 7.998, 11.13], [1.848, 13.885, 11.153], [0.442, 17.822, 11.14], [3.86, 0.18, 11.133], [4.693, 6.023, 11.12], [-0.43, 11.921, 11.13], [-1.696, 22.54, 10.177], [1.692, 4.901, 10.236], [2.533, 10.795, 10.232], [3.39, 16.671, 10.218], [1.075, 19.345, 9.768], [4.484, 1.687, 9.768], [-0.616, 7.573, 9.768], [0.229, 13.459, 9.768], [0.06, 23.211, 9.424], [3.47, 5.553, 9.424], [4.315, 11.439, 9.424], [-0.786, 17.325, 9.424], [3.339, 20.9, 9.424], [0.802, 3.241, 9.424], [1.648, 9.128, 9.424], [2.493, 15.014, 9.424], [-1.009, 19.463, 9.216], [2.4, 1.805, 9.216], [3.246, 7.691, 9.216], [4.092, 13.577, 9.216], [1.255, 21.425, 9.216], [4.664, 3.767, 9.216], [-0.436, 9.653, 9.216], [0.409, 15.539, 9.216], [1.958, 18.327, 8.24], [5.368, 0.669, 8.24], [0.267, 6.555, 8.24], [1.113, 12.441, 8.24], [-0.317, 20.955, 7.776], [3.093, 3.297, 7.776], [3.938, 9.183, 7.776], [-1.163, 15.069, 7.776], [3.746, 18.969, 7.514], [1.209, 1.311, 7.514], [2.055, 7.197, 7.514], [2.9, 13.083, 7.514], [1.914, 22.532, 7.514], [5.324, 4.874, 7.514], [0.223, 10.76, 7.514], [1.069, 16.646, 7.514], [3.528, 21.11, 7.27], [0.992, 3.452, 7.27], [1.837, 9.338, 7.27], [2.683, 15.224, 7.27], [-0.174, 23.051, 7.268], [3.236, 5.393, 7.268], [4.081, 11.279, 7.268], [-1.02, 17.165, 7.268], [0.608, 19.886, 6.273], [4.017, 2.227, 6.273], [4.863, 8.114, 6.273], [-0.238, 14.0, 6.273], [-1.806, 22.667, 5.946], [1.604, 5.009, 5.946], [2.45, 10.895, 5.946], [3.295, 16.781, 5.946], [2.367, 20.605, 5.5], [-0.17, 2.947, 5.5], [0.676, 8.833, 5.5], [1.521, 14.719, 5.5], [-0.358, 18.244, 5.503], [3.052, 0.586, 5.503], [3.898, 6.472, 5.503], [-1.203, 12.358, 5.503], [3.473, 18.795, 5.502], [0.936, 1.137, 5.502], [1.782, 7.023, 5.502], [2.627, 12.909, 5.502], [2.123, 22.779, 5.502], [-0.413, 5.121, 5.502], [0.432, 11.007, 5.502], [1.278, 16.893, 5.502], [1.606, 1.814, 15.254], [1.751, 22.205, 15.619], [2.607, 8.255, 14.708], [5.124, 6.447, 16.205], [0.459, 15.762, 16.195], [-1.712, 13.463, 15.419], [-1.962, 19.077, 15.512], [1.461, 5.322, 15.427], [3.756, 3.281, 15.873], [2.093, 12.127, 15.673], [4.971, 9.549, 15.938], [0.497, 19.508, 16.427], [-2.061, 16.155, 15.62], [-1.665, 22.767, 15.467], [-0.146, 1.638, 17.084], [-0.038, 21.888, 17.271], [0.814, 8.027, 17.233], [3.166, 5.274, 17.291], [0.179, 13.242, 17.156], [4.039, 11.452, 17.294], [2.148, 17.599, 17.009], [-0.039, 4.17, 17.192], [0.733, 24.381, 16.992], [1.108, 10.528, 17.27], [3.273, 8.046, 17.12], [-0.99, 17.598, 17.613], [2.572, 14.479, 17.253], [3.35, 20.879, 17.154], [0.427, 4.768, 19.539], [3.342, 1.404, 19.539], [0.544, 11.495, 19.539], [3.459, 8.131, 19.539], [0.661, 18.222, 19.539], [3.576, 14.858, 19.539], [3.692, 21.585, 19.539], [2.885, 4.196, 19.539], [3.235, 24.377, 19.539], [3.002, 10.923, 19.539], [-0.03, 7.559, 19.539], [3.118, 17.65, 19.539], [0.087, 14.286, 19.539], [0.204, 21.013, 19.539], [4.858, 3.086, 20.964], [-0.738, 23.267, 20.964], [4.974, 9.813, 20.964], [1.943, 6.45, 20.964], [-0.855, 16.54, 20.964], [2.06, 13.176, 20.964], [2.176, 19.903, 20.964], [1.369, 2.514, 20.964], [1.719, 22.695, 20.964], [1.486, 9.241, 20.964], [4.4, 5.878, 20.964], [1.603, 15.968, 20.964], [4.517, 12.605, 20.964], [-1.312, 19.332, 20.964], [1.884, 3.086, 23.321], [2.235, 23.267, 23.321], [2.001, 9.813, 23.321], [4.916, 6.45, 23.321], [2.118, 16.54, 23.321], [-0.914, 13.176, 23.321], [-0.797, 19.903, 23.321], [1.427, 5.878, 23.321], [4.342, 2.514, 23.321], [1.544, 12.605, 23.321], [4.459, 9.241, 23.321], [1.661, 19.332, 23.321], [-1.371, 15.968, 23.321], [-1.254, 22.695, 23.321], [0.368, 1.404, 24.746], [0.719, 21.585, 24.746], [0.485, 8.131, 24.746], [3.4, 4.768, 24.746], [0.602, 14.858, 24.746], [3.517, 11.495, 24.746], [3.634, 18.222, 24.746], [-0.088, 4.196, 24.746], [0.262, 24.377, 24.746], [0.028, 10.923, 24.746], [2.943, 7.559, 24.746], [0.145, 17.65, 24.746], [3.06, 14.286, 24.746], [3.177, 21.013, 24.746]]}, "notes_on_the_results": {"warnings": ["The first layer's atoms have moved sideways against one another by 0.9 Å in rms, so that layer has turned or rearranged under the rest of the film, and the results are for that structure. In PET-MAD this placing takes 1.61 J/m² to part, against a median of 1.55 for all 16.", "Ga(010) is a costly face of α-Ga (1.32 J/m², against 0.75 for (100) by the same method), so it overstates how strongly gallium can hold."]}, "run_times": ["search of a film's placings with PET-MAD (204 atoms): 287 s on 16 vCPUs (AMD EPYC).", "r²SCAN+rVV10 relaxation of a slab, 6 runs (84 to 204 atoms): 68 to 1,125 s each on 16 vCPUs (AMD EPYC, Intel Xeon)."]}